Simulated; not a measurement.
{"formula": "Ti7TaC8", "space_group": "Fm-3m", "property": "core-level binding energy in X-ray photoemission", "of": {"line": "Ta 4f7/2"}, "method": {"name": "HSE06 without the valence electrons' spin–orbit coupling, with a core electron lifted to the Fermi level on one atom in a supercell of 64 atoms, and the valence electrons relaxed (ΔSCF)", "program": "dft", "known_error": "In our tests without moments, this calculation in HSE06 put 15 measured lines of elements past Ti too low by 0.4 to 2.8 eV, so only differences between one element's crystals should be set against measurements."}, "notes": ["By the DFT code's own estimate, its PAW data for the atom with the hole could move these energies by up to 0.25 eV.", "The energies are the calculation's own, with no measured line to set their scale. In the supercell, the DFT code's search for a lower state of the electrons was off. Satellites, vibrations and surfaces are left out."], "structure": {"cell": {"a": 8.693}, "sites": [["Ti", "4a", 0, 0, 0], ["Ti", "24d", 0, 0.25, 0.25], ["Ta", "4b", 0.5, 0.5, 0.5], ["C", "8c", 0.25, 0.25, 0.25], ["C", "24e", 0.2489, 0, 0]], "relaxed_in": "r²SCAN", "starting_structure": "an ordered model of a disordered alloy, made by putting other elements into a structure from the Materials Project or the Crystallography Open Database and relaxing it with the learned potential PET-OMat"}, "values": {"binding_energy_from_the_fermi_level_eV": 22.91, "counted_from": "the Fermi level"}, "ground_state": {"method": "r²SCAN", "program": "dft", "energy_above_hull_meV_per_atom": 0, "magnetic_order": "none"}, "notes_on_the_results": {"notes": ["The same calculation in plain r²SCAN gives 23.49 eV. Part of that difference is the core's own, and alike in all of the element's crystals."]}, "run_times": {"this_property": ["HSE06 single point (16 atoms, 128 k-points): 62 s on 16 vCPUs (AMD EPYC).", "HSE06 ΔSCF core-level binding energy from a ground state and a spin-polarised core-hole run (64 atoms, 32 k-points): 83 min on 16 vCPUs (AMD EPYC).", "r²SCAN single point (16 atoms, 128 k-points): 7 s on 4 vCPUs (AMD EPYC).", "r²SCAN ΔSCF core-level binding energy from a ground state and a spin-polarised core-hole run (64 atoms, 32 k-points): 45 s on 16 vCPUs (AMD EPYC).", "Together these used 23 vCPU-hours."]}}